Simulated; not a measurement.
{"formula": "Ni14RuGa", "space_group": "Amm2", "property": "orbital make-up of the electronic states", "method": {"name": "r²SCAN, with Löwdin's projections of the states", "program": "our DFT code", "known_error": "In our tests on 61 crystals, our DFT code and VASP agreed within 0.05 eV on a centre and 1 point on a share nine times in ten, but another choice of orbitals often changes a share by 10 to 60% of itself, and typically moves a centre by 0.1 eV, or by 0.3 for an early metal's d and 0.7 for a metal's p."}, "notes": ["Our DFT code projects the states on free atoms' orbitals, made orthogonal by Löwdin's method, and our own script averages over energy, so counts and shares are approximate.", "A shell's centre is the mean energy of the middle 80% of its filled states, over all its element's atoms, and its marks are the means around their 10% and 90% points. Its count includes its share of the bonds, so a formally empty shell has one too.", "Energies are from the Fermi level, and states are counted down to −12 eV, or −17 for Ga 4s and Ga 4p. A shell may have gaps between its marks, so its centre is a mean and needn't be a level. Weight in a distant band can pull a mark far out, and the centre too.", "Densities of states are of both spins, and are converged to about 5%, except beside narrow peaks and in dips. Those at the Fermi level are averaged over about 0.1 eV, so beside a steep edge they take in its tail.", "The rest of the states lies in shells that aren't named, such as most elements' outer s, or in no orbital, as between the atoms. Most metals' empty p shells aren't projected on, so their neighbours' counts and shares take in part of that weight.", "The remaining notes are on the crystal's structure and ground state.", "r²SCAN can give a metal moments that are too large, or that the real one lacks, and can choose the wrong order."], "caution": "The crystal's structure or ground state is in some doubt; see the notes after the results.", "structure": {"cell": {"a": 8.137, "b": 4.982, "c": 8.649}, "sites": [["Ni", "2a", 0, 0, 0], ["Ni", "2a", 0, 0, 0.4994], ["Ni", "4c", 0.2463, 0, 0.1659], ["Ni", "4c", 0.2476, 0, 0.6666], ["Ni", "4d", 0, 0.2498, 0.7484], ["Ni", "4e", 0.5, 0.2476, 0.0814], ["Ni", "8f", 0.2453, 0.2503, 0.4173], ["Ru", "2b", 0.5, 0, 0.3311], ["Ga", "2b", 0.5, 0, 0.8314]], "relaxed_in": "r²SCAN", "starting_structure": "a calculated one from the Alexandria database"}, "values": {"filled_shells": {"Ni 3d": {"electrons_per_atom": 8.8, "centre_eV": -2.27, "lower_mark_eV": -4.2, "upper_mark_eV": -0.7}, "Ru 4d": {"electrons_per_atom": 7.5, "centre_eV": -3.04, "lower_mark_eV": -5.4, "upper_mark_eV": -0.5}, "Ga 4s": {"electrons_per_atom": 1.2, "centre_eV": -8.05, "lower_mark_eV": -9.8, "upper_mark_eV": -3.1}, "Ga 4p": {"electrons_per_atom": 2.6, "centre_eV": -4.49, "lower_mark_eV": -6.9, "upper_mark_eV": -1.5}}, "states_at_the_fermi_level_per_eV_per_atom": 1.14, "mean_states_per_eV_per_atom_in_ranges_from_the_fermi_level": {"−1.5 to 0 eV": 1.77, "−0.3 to 0 eV": 1.14, "0 to 0.3 eV": 1.07, "0 to 1.5 eV": 0.67}, "shares_at_the_fermi_level_percent": {"Ni 3d": 85, "Ru 4d": 6, "Ga 4p": 1, "Ga 4s": 1, "the rest": 7}, "states_at_the_fermi_level_per_eV_per_atom_of_its_element": {"Ni 3d": 1.11, "Ru 4d": 1.12, "Ga 4s": 0.11, "Ga 4p": 0.19}}, "ground_state": {"method": "r²SCAN", "program": "our DFT code", "energy_above_hull_meV_per_atom": 65, "magnetic_order": "ferromagnetic"}, "notes_on_the_results": {"notes": ["Within 1.5 eV of the Fermi level the density of states, per eV and atom and averaged over about 0.1 eV, is highest (2.84) at −1.15 eV. Within 1.5 eV of the Fermi level it is lowest (0.32) at +1.35 eV.", "The remaining notes are on the crystal's structure and ground state.", "The ground state leaves out spin–orbit coupling, which is strong on Ru, and can change or remove the moments, and with them the order and any gap."]}, "run_times": {"this_property": ["Our DFT code, r²SCAN single point with density of states (16 atoms, 320 k-points, 1,800-point k-mesh for the density of states, spin-polarised): 10 min on 16 vCPUs (Intel Xeon)."]}}